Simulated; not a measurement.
{"formula": "C9H11ClCuN6", "space_group": "Pmn2_1", "property": "relaxed structure and formation energy", "method": {"name": "r²SCAN+rVV10", "program": "dft", "known_error": "On molecular and organic crystals with hydrogen in our tests, none with a Hubbard U, it put 14 formation energies 0.1 eV per atom below their measured enthalpies, and made volumes 5% too small, on average. Its competing phases and elements may have used one too. Put on one zero, their energies agreed within 0.13 meV per atom in nine of ten, but about one magnetic run in fifty ended in another state."}, "notes": ["The hull is built from a list of measured and predicted phases of these elements, in the same method. Most of those were relaxed by a learned potential and then loosely by DFT, which in a few left the potential's cell as it was.", "In our tests the cohesive energies of 22 transition metals missed by 0.4 eV per atom on average, and a compound carries its elements' errors in proportion.", "The formation energy leaves out zero-point energy, which matters with so much hydrogen, and in our tests those of compounds rich in N–H bonds lay 0.06 to 0.19 eV per atom below their measured enthalpies.", "An organic compound can lie far above the hull and still keep, since its bonds change only over high barriers.", "The groups are judged by their atoms' distances, and leave out bonds to metals.", "A label such as C1 counts that element's sites, in the structure's order.", "The formation energy is relative to fcc Cu, graphite, N₂ molecules, H₂ molecules and Cl₂ molecules.", "Our list of phases has no other structure of this formula, so none was compared.", "r²SCAN binds monovalent Cu in halides too weakly against divalent Cu and the metal, by 0.3 to 0.5 eV for each Cu atom in our tests against measurement. So it makes the real CuCl, CuBr and CuI unstable, and halides with less Cu too stable.", "Its gap is called direct or indirect in the zone of the magnetic cell, which is twice as large as the crystal's primitive cell and folds its bands.", "Without a U, the gap in r²SCAN+rVV10 of a compound with moments on an open d shell can be several times too narrow.", "r²SCAN+rVV10 can choose the wrong magnetic order, or give one to a crystal that really has none."], "structure": {"cell": {"a": 13.534, "b": 6.072, "c": 7.02}, "sites": [["Cu", "2a", 0, 0.1819, -0.0036], ["C", "2a", 0, 0.5679, 0.2264], ["C", "2a", 0, 0.6836, 0.9349], ["C", "2a", 0, 0.7937, 0.2285], ["C", "4b", 0.1943, 0.6948, 0.5435], ["C", "4b", 0.2079, 0.0225, 0.0961], ["C", "4b", 0.2106, 0.3614, 0.0009], ["N", "2a", 0, 0.5003, 0.0406], ["N", "2a", 0, 0.8652, 0.0432], ["N", "4b", 0.1498, 0.1838, 0.0346], ["N", "4b", 0.1977, 0.9095, 0.6039], ["H", "2a", 0, 0.4502, 0.3419], ["H", "2a", 0, 0.6846, 0.7813], ["H", "2a", 0, 0.9088, 0.3461], ["H", "4b", 0.1269, 0.6012, 0.5368], ["H", "4b", 0.1377, 1.0061, 0.6364], ["H", "4b", 0.1842, 0.8601, 0.138], ["H", "4b", 0.182, 0.5148, 0.9475], ["Cl", "2a", 0, 0.1967, 0.6348]], "relaxed_in": "r²SCAN+rVV10", "before_relaxation": {"source": "a measured one from the Crystallography Open Database", "space_group": "Pmn2_1", "cell": {"a": 13.733, "b": 6.102, "c": 7.252}, "sites": [["Cu", "2a", 0, 0.1745, 0], ["C", "2a", 0, 0.5633, 0.2229], ["C", "2a", 0, 0.675, 0.9485], ["C", "2a", 0, 0.7847, 0.2297], ["C", "4b", 0.1983, 0.7012, 0.5435], ["C", "4b", 0.2069, 0.0183, 0.0888], ["C", "4b", 0.2094, 0.3554, 0.0036], ["N", "2a", 0, 0.4901, 0.0437], ["N", "2a", 0, 0.8558, 0.0535], ["N", "4b", 0.1492, 0.1784, 0.0348], ["N", "4b", 0.1997, 0.9125, 0.5951], ["H", "2a", 0, 0.4725, 0.3259], ["H", "2a", 0, 0.6793, 0.8203], ["H", "2a", 0, 0.8713, 0.3352], ["H", "4b", 0.1438, 0.6111, 0.5365], ["H", "4b", 0.1501, 0.9899, 0.6265], ["H", "4b", 0.1862, 0.8775, 0.1184], ["H", "4b", 0.1894, 0.4923, 0.9621], ["Cl", "2a", 0, 0.187, 0.6464]]}}, "values": {"formation_energy_eV_per_atom": -0.095, "energy_above_hull_meV_per_atom": 191, "cohesive_energy_eV_per_atom": 4.71, "band_gap_eV": 1.92, "gap_is_direct": false, "least_direct_gap_eV": 1.93, "density_g_per_cm3": 1.74, "volume_Å3_per_atom": 10.3, "magnetic_order": "antiferromagnetic", "kind_of_order_is_decided_in_this_method": true, "net_moment_μB_per_formula_unit": 0.0, "covalent_groups_of_non_metals_per_formula_unit": {"C3H3N2": 1, "C3H4N2": 2}, "dimensions_of_bonding": 1, "is_polar": true, "nearest_neighbours_Å": {"N–H": 1.03, "C–H": 1.08, "C–N": 1.33, "Cu–N": 1.95, "H–Cl": 2.19}, "neighbours": {"Cu": "4 N (1 at 1.95, 1 at 1.96 and 2 at 2.05 Å) and 1 Cl at 2.54 Å [CuN₄Cl square pyramid]", "C1, C3, C4 and C6": "1 H at 1.08 Å, 1 N at 1.37 to 1.38 Å and 1 C at 1.36 to 1.37 Å (N–C–C 106 to 109°)", "C2 and C5": "1 H at 1.08 Å and 2 N at 1.33 to 1.34 Å (N–C–N 110 to 112°)", "N1, N2 and N3": "2 C at 1.33 to 1.38 Å (106° apart) and 1 Cu at 1.95 to 2.05 Å", "N4": "1 H at 1.03 Å and 2 C at 1.34 and 1.37 Å (C–N–C 108°)", "H1, H2, H3, H4, H6 and H7": "1 C at 1.08 Å", "H5": "1 N at 1.03 Å, facing 1 Cl at 2.19 Å (N–H···Cl 166°)", "Cl": "2 H at 2.19 Å (bonded to other atoms) and 1 Cu at 2.54 Å"}, "lowest_mixture_of_other_formulas": [{"formula": "C3H6N6", "space_group": "P2_1/c", "share_of_atoms": 0.357, "formation_energy_eV_per_atom": -0.23}, {"formula": "C", "share_of_atoms": 0.25}, {"formula": "NH4Cl", "space_group": "P-43m", "share_of_atoms": 0.214, "formation_energy_eV_per_atom": -0.706, "structure_is_from": "the Materials Project"}, {"formula": "NH3", "space_group": "P2_13", "share_of_atoms": 0.143, "formation_energy_eV_per_atom": -0.365, "structure_is_from": "the Materials Project"}, {"formula": "Cu", "share_of_atoms": 0.036}], "energy_above_that_mixture_meV_per_atom": 191}, "measured": ["Measured at an unlisted temperature: a = 13.733 Å, b = 6.102 Å and c = 7.252 Å (Lin and Zheng, Zeitschrift für Kristallographie - New Crystal Structures 219, 431, 2004; COD 8100168). The relaxed volume is 5.1% smaller. In the measured cell, the relaxed fractional coordinates put every atom but H within 0.11 Å of its measured place, and every H within 0.28 Å. A measured place of H is often rough, above all where it was found with X-rays, which hardly see H and put it too near the atom that it is bonded to."], "notes_on_the_results": {"notes": ["DFT reaches this structure both by itself and after a learned potential has taken the relaxation's first steps. No distortion of lower symmetry was looked for, except any that an order of spins or orbitals brings, so the crystal may be unstable against one.", "Its volume ends 5% smaller than in the measured structure from which it began. The calculation leaves out thermal and zero-point expansion.", "The strongest bonds, judged by their lengths, form chains, and the shortest contact between those is H–Cl at 2.19 Å. Between atoms other than H it is N–Cl at 3.20 Å."]}, "run_times": {"relaxation_and_ground_state": ["The learned potential PET-MAD, first guess at the structure, which DFT may not use (56 atoms): 27 s on 4 vCPUs (AMD EPYC).", "r²SCAN+rVV10 single point, 13 runs (spin-polarised): from 15 s (56 atoms, 12 k-points, light settings) to 31 s (112 atoms, 9 k-points, light settings) on 16 vCPUs (AMD EPYC), summing to 4.7 min.", "r²SCAN+rVV10 single point (56 atoms, 12 k-points, light settings): 19 s on 4 vCPUs (AMD EPYC).", "r²SCAN+rVV10 relaxation, 4 runs (spin-polarised): from 34 s (56 atoms, 12 k-points, 8 steps) to 2.6 min (112 atoms, 32 k-points, 5 steps) on 16 vCPUs (AMD EPYC), summing to 5.1 min.", "r²SCAN+rVV10 single point with band energies, 2 runs (112 atoms, 32 k-points, spin-polarised): 2.9 min (bands at 46 k-points) and 4.0 min (bands at 52 k-points) on 16 vCPUs (AMD EPYC).", "Together these used 4.5 vCPU-hours."]}}